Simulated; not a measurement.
{"formula": "NaAm(CO3)2", "space_group": "Pmc2_1", "property": "orbital make-up of the electronic states", "method": {"name": "r²SCAN, with Löwdin's projections of the states", "program": "our DFT code", "known_error": "In our tests on 61 crystals, our DFT code and VASP agreed within 0.05 eV on a centre and 1 point on a share nine times in ten, but another choice of orbitals often changes a share by 10 to 60% of itself, and typically moves a centre by 0.1 eV, or by 0.3 for an early metal's d and 0.7 for a metal's p."}, "notes": ["Our DFT code projects the states on free atoms' orbitals, made orthogonal by Löwdin's method, and our own script averages over energy, so counts and shares are approximate.", "A shell's centre is the mean energy of the middle 80% of its filled states, over all its element's atoms, and its marks are the means around their 10% and 90% points. Its count includes its share of the bonds, so a formally empty shell has one too.", "What a shell has below the lowest energy that is counted, as in the 2s bands of N, O and F, is left out, so its count can be short.", "Energies are from the valence-band top, and states are counted down to −12 eV. A shell may have gaps between its marks, so its centre is a mean and needn't be a level. Weight in a distant band can pull a mark far out, and the centre too.", "In reality the 5f states of Am are much changed by spin–orbit coupling and by correlation, which are left out, so their figures are only a rough guide.", "The shares of the highest filled and the lowest empty state are means over any states that are degenerate with them. Those within 0.3 eV can differ, since a flatter band nearby can outweigh that state.", "The rest of the states lies in shells that aren't named, such as most elements' outer s, or in no orbital, as between the atoms. Most metals' empty p shells aren't projected on, so their neighbours' counts and shares take in part of that weight.", "The d shell of Am is wide enough to take in part of the neighbours' states, so its weight in the filled states can be too high.", "The remaining notes are on the crystal's structure and ground state.", "Nearly all the compounds of Am from which the hull is built are copies of like elements' compounds, so a missing competing phase is likelier than usual.", "A partly filled 5f shell has several states in r²SCAN, and a calculation can end in one that is up to 0.1 eV per atom above the lowest, with another gap and another ranking of the magnetic orders. In our tests against measurement, r²SCAN bound trivalent americium too weakly, by about 0.8 eV for each Am atom, and tetravalent by 0.4. So it can make americium divalent where it really isn't.", "The ground state's moments on americium are the spins alone, without the orbital moments that spin–orbit coupling brings. In trivalent americium, the usual kind, the orbital moment cancels the spin, so americium may really have no moment.", "r²SCAN puts the filled 5f levels of americium too high and the empty ones too low, so the real gap may be much wider than r²SCAN's, as it was by 1.5 to 2 eV in our tests of three dioxides.", "With spin–orbit coupling a gap in r²SCAN is usually too narrow, so it needn't be nearer the real one than the gap without.", "r²SCAN can choose the wrong magnetic order, or give one to a crystal that really has none."], "caution": "The crystal's structure or ground state is in some doubt; see the notes after the results.", "values": {"filled_shells": {"Am 6d": {"electrons_per_atom": 1.1, "centre_eV": -5.39, "lower_mark_eV": -8.9, "upper_mark_eV": -2.4}, "Am 5f": {"electrons_per_atom": 6.2, "centre_eV": -0.55, "lower_mark_eV": -2.1, "upper_mark_eV": -0.1}, "C 2p": {"electrons_per_atom": 1.4, "centre_eV": -7.35, "lower_mark_eV": -8.0, "upper_mark_eV": -6.8}, "O 2p": {"electrons_per_atom": 4.7, "centre_eV": -4.52, "lower_mark_eV": -8.4, "upper_mark_eV": -2.2}}, "shares_within_0.3_eV_of_the_valence_band_top_percent": {"Am 5f": 93, "O 2p": 5, "Am 6d": 1, "the rest": 1}, "shares_within_0.3_eV_of_the_conduction_band_bottom_percent": {"Am 5f": 86, "O 2p": 12, "the rest": 2}, "shares_of_the_highest_filled_state_percent": {"Am 5f": 88, "O 2p": 11, "Am 6d": 1, "the rest": 1}, "shares_of_the_lowest_empty_state_percent": {"Am 5f": 92, "O 2p": 6, "Am 6d": 1, "the rest": 2}}, "structure": {"cell": {"a": 5.119, "b": 6.366, "c": 7.08}, "sites": [["Na", "2a", 0, 0.0275, 0], ["Am", "2b", 0.5, 0.3625, 0.3068], ["C", "2a", 0, 0.4711, 0.9694], ["C", "2b", 0.5, 0.081, 0.7172], ["O", "2a", 0, 0.3483, 0.3892], ["O", "2b", 0.5, 0.2649, 0.6435], ["O", "4c", 0.2204, 0.3814, 0.0031], ["O", "4c", 0.2875, 0.0181, 0.253]], "relaxed_in": "r²SCAN", "starting_structure": "a guess, made by putting other elements into another crystal's structure, with its cell estimated from like compounds, by learned potentials and a fit to DFT's volumes"}, "ground_state": {"method": "r²SCAN", "program": "our DFT code", "energy_above_hull_meV_per_atom": 0, "magnetic_order": "antiferromagnetic"}, "notes_on_the_results": {"notes": ["The remaining notes are on the crystal's structure and ground state.", "The ground state's band edges weren't searched for again with spin–orbit coupling, so its gap with that may be too wide."]}, "run_times": {"this_property": ["Our DFT code, r²SCAN single point with density of states (40 atoms, 72 k-points, 440-point k-mesh for the density of states, spin-polarised): 4.7 min on 16 vCPUs (AMD EPYC)."]}}